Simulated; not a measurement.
{"formula": "LaScPt2", "space_group": "Amm2", "property": "electric field gradients and quadrupole couplings", "method": {"name": "r²SCAN", "program": "dft", "known_error": "These runs use's own PAW data, which differ from the ground state's."}, "notes": ["The gradients are for atoms at rest. Vzz is the tensor's principal value of largest size. A coupling is the size of eQVzz/h, for the isotope's tabulated quadrupole moment Q (Stone, IAEA, INDC(NDS)-0833, 2021). A site's number counts its element's sites in the structure's order.", "Spin–orbit coupling is left out, which can move the gradients at and beside Pt. In our tests it moved some heavy elements' by next to nothing, and Bi's in Bi₂Se₃ by over half."], "caution": "Some of these results are doubtful; see the notes after them.", "values": {"sites": {"La": {"Vzz_1e21_V_per_m2": -4.73, "asymmetry": 0.6, "isotope": "139La", "quadrupole_coupling_size_MHz": 23.6, "highest_NQR_line_MHz": 4.86}, "Sc": {"Vzz_1e21_V_per_m2": -0.79, "asymmetry": 0.19, "isotope": "45Sc", "quadrupole_coupling_size_MHz": 4.18, "highest_NQR_line_MHz": 0.893}, "Pt1": {"Vzz_1e21_V_per_m2": -33.0, "asymmetry": 0.57, "Vzz_axis": "along a"}, "Pt2": {"Vzz_1e21_V_per_m2": -25.8, "asymmetry": 0.96, "Vzz_axis": "along c (towards a neighbouring Sc)"}}}, "structure": {"cell": {"a": 4.492, "b": 3.726, "c": 10.512}, "sites": [["La", "2a", 0, 0, 0], ["Sc", "2b", 0.5, 0, 0.2754], ["Pt", "2a", 0, 0, 0.7324], ["Pt", "2b", 0.5, 0, 0.558]], "relaxed_in": "r²SCAN", "starting_structure": "a calculated one from the Alexandria database"}, "ground_state": {"method": "r²SCAN", "program": "dft", "energy_above_hull_meV_per_atom": 101, "magnetic_order": "none"}, "notes_on_the_results": {"notes": ["By Löwdin's projections in the DFT code, Pt1's d orbitals hold 9.05 electrons, and dxy + dx²−y² − (dxz + dyz)/2 − dz² is 0.00, with z along the axis of Vzz; Pt2's d orbitals hold 9.02 electrons, and dxy + dx²−y² − (dxz + dyz)/2 − dz² is 0.00, with z along the axis of Vzz. These counts move charge from anions to cations, so they compare only between sites with like neighbours, and to about 0.03 electron. A positive imbalance makes Vzz more positive, but uneven p orbitals, which aren't counted, often outweigh it.", "The gradient at Pt1 and Pt2 is what is left of large parts that cancel.", "At La and Sc, a coarser mesh of k-points may change the gradient by up to a quarter, or by 0.04 × 10²¹ V/m² where it is small.", "We haven't compared a gradient at Pt1 and Pt2 with measurement, so the known error doesn't cover it.", "Where the asymmetry is near 1, Vzz's sign and axis say little."]}, "run_times": {"this_property": ["r²SCAN single point with electric field gradients (4 atoms, 11,616 k-points): 67 s on 16 vCPUs (Intel Xeon).", "r²SCAN single point with electric field gradients on a coarser k-mesh as a check (4 atoms, 4,374 k-points): 2.0 min on 4 vCPUs (Intel Xeon).", "r²SCAN single point (4 atoms, 2,700 k-points): 74 s on 4 vCPUs (Intel Xeon).", "Together these used 31 vCPU-minutes."]}}